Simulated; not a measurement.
{"formula": "Ti2V2O7", "space_group": "C2/m", "property": "magnetic ordering temperature, exchange couplings and magnons", "method": {"name": "r²SCAN+U (U = 1.4 eV on Ti and 1 eV on V) fit to collinear orders' energies, with a classical Monte Carlo", "program": "The DFT code and UppASD 6.0.2", "known_error": "On oxides and fluorides with a U it was mostly too low, and came within a quarter of the measured ordering temperature for 7 of 9 in our first test but only 1 of 11 in a second, where it gave 0.1 to 2 times the measured one, and it was far too high for a ferromagnetic iodide."}, "notes": ["The couplings are from the energies of collinear orders, with the relaxed crystal held. 16 runs were made, in cells of up to 22 atoms. The k-meshes have 36 to 75 points.", "The magnons are from linear spin-wave theory without anisotropy.", "The Curie–Weiss temperature is much rougher than an ordering temperature, and can have the wrong sign where couplings compete.", "A coupling's neighbours are the number of such pairs that an atom of its first site has, on average.", "With the same couplings, quantum spins S would have mean-field and Curie–Weiss temperatures (S + 1)/S times as large as these classical ones.", "With a U the couplings and magnons may still be too strong. Classical spins order too low, which can hide that in the temperature.", "The remaining notes are on the crystal's structure and ground state.", "In our tests on oxides, the gap in r²SCAN with a U missed measured ones by 0.5 eV on average, and was about as often too wide as too narrow.", "r²SCAN+U can choose the wrong magnetic order, or give one to a crystal that really has none."], "values": {"neel_temperature_K": 25, "mean_field_temperature_K": 51, "curie_weiss_temperature_K": 25, "model_keeps_the_order": true, "magnon_bandwidth_meV": 24, "fastest_magnon_speed_km_per_s": 2.6, "slowest_magnon_speed_km_per_s": 0.87, "mean_spins_with_what_they_induce_μB": {"V": 2.0}, "chief_couplings": [{"pair": "V–V", "distance_Å": 3.19, "neighbours": 1, "spins": "opposed", "J_meV": -3.64}, {"pair": "V–V", "distance_Å": 3.28, "neighbours": 2, "spins": "parallel", "J_meV": 4.9}, {"pair": "V–V", "distance_Å": 5.13, "neighbours": 2, "spins": "parallel", "J_meV": 0.27}, {"pair": "V–V", "distance_Å": 5.25, "neighbours": 1, "spins": "opposed", "J_meV": -0.34}, {"pair": "V–V", "distance_Å": 5.25, "neighbours": 4, "spins": "opposed", "J_meV": 0.22}, {"pair": "V–V", "distance_Å": 5.67, "neighbours": 2, "spins": "parallel", "J_meV": -0.22}, {"pair": "V–V", "distance_Å": 6.04, "neighbours": 2, "spins": "opposed", "J_meV": -0.15}]}, "structure": {"cell": {"a": 6.231, "b": 8.45, "c": 5.125, "beta": 98.86}, "sites": [["Ti", "4i", 0.2597, 0, 0.3989], ["V", "4g", 0, 0.3115, 0], ["O", "2c", 0, 0, 0.5], ["O", "4i", 0.4307, 0, 0.7421], ["O", "8j", 0.2333, 0.1845, 0.2061]], "relaxed_in": "r²SCAN+U (U = 1.4 eV on Ti and 1 eV on V)", "starting_structure": "a calculated one from the Alexandria database"}, "ground_state": {"method": "r²SCAN+U", "program": "dft", "energy_above_hull_meV_per_atom": 89, "magnetic_order": "antiferromagnetic"}, "notes_on_the_results": {"notes": ["They are fitted to E = −Σ J e·e over pairs of unit vectors, so a positive J favours parallel spins. There are 7 couplings, out to 6.0 Å, which take in those of longer bonds. The fit misses the energies by 0.06 meV per spin, where those energies span 14 meV per spin.", "All of one atom's couplings add up to: V +13.3 meV. In such a sum each counts as positive where it favours this order. In the model, parallel spins lie 3.4 meV per spin above this order, with the structure held.", "In the model this order is stable against every small turn, so no spiral, canting or other order lies lower."]}, "run_times": {"this_property": ["r²SCAN+U single point, 8 runs (spin-polarised): from 9 s (11 atoms, 75 k-points) to 27 s (22 atoms, 36 k-points) on 4 vCPUs (AMD EPYC), summing to 2.9 min.", "r²SCAN+U single point, 8 runs (22 atoms, spin-polarised): from 8 s (45 k-points) to 15 s (40 k-points) on 16 vCPUs, summing to 85 s.", "UppASD, classical Heisenberg Monte Carlo temperature scan with the model's ground state and spin waves (4 spins and 28 couplings per cell, supercells of some thousands of spins): 28 s on 16 vCPUs (AMD EPYC).", "Together these used 42 vCPU-minutes."]}}